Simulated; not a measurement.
{"formula": "Rb2GeS3", "space_group": "C2/m", "property": "point defect", "of": {"defect": "F on S's site", "site": ["S", "4i", 0.3873, 0, 0.5949]}, "method": {"name": "r²SCAN+rVV10 supercell at one k-point, searched from several starting structures in PBEsol, corrected for its size, and set against HSE06's band edges", "program": "VASP 6.6.1, with our DFT code for the band edges and the permittivity, and pydefect 0.10.1 for the correction"}, "notes": ["Charges from +1 to −1 were calculated, in a supercell of 48 atoms whose images lie 11.8 Å apart. There, at one mean-value k-point, away from Γ, VASP relaxed 13 defect structures with PBEsol, and then, with r²SCAN+rVV10, the best at each charge that the defect held. A relaxation stops, often at its first step in the second functional, once it is predicted to gain under 4 meV more in the first or 8 meV in the second, and that gain is counted. One that runs out of steps may have up to 50 meV left. The size correction (after Kumagai and Oba) uses a static permittivity of 6.2 to 7.6 by axis. Of three sites it is on the one that is lowest at a charge of +1, by 0.01 and 0.39 eV in PBEsol. Its other charges were started only there, and on another site its levels may differ.", "The remaining notes are on the crystal's structure and ground state.", "The gap in r²SCAN+rVV10 is typically 20 to 30% too narrow, by our tests."], "caution": "Some of these results are doubtful; see the notes after them.", "values": {"host_band_gap_eV": 3.39, "stable_charges": [1, -1], "transition_levels": [{"charges": "+1/-1", "above_valence_band_eV": 2.21, "below_conduction_band_eV": 1.19}], "formation_energy_with_fermi_level_at_valence_band_top_eV": {"+1": -0.95, "0": 1.47, "-1": 3.46}, "formation_energy_with_fermi_level_in_mid_gap_eV": 0.75, "growth_for_these_energies": {"favours_the_defect": "most", "chemical_potentials_from_elements_at_0_K_eV": {"F": -3.96, "S": -1.0}, "in_equilibrium_with": ["elemental Ge", "solid RbF from the Materials Project", "solid Rb₂GeF₆ from the Materials Project"]}, "capture_of_a_carrier": {"charge_before": -1, "captures": "hole", "zero_phonon_line_eV": 1.99, "relaxation_energy_eV": 1.08, "mean_phonon_energy_meV": 23, "huang_rhys_factor": 47.2, "classical_barrier_to_nonradiative_capture_eV": 0.19, "emission_peak_if_radiative_eV": 0.9, "emission_width_at_300_K_eV": 0.58}}, "structure": {"cell": {"a": 13.328, "b": 6.864, "c": 9.581, "beta": 124.89}, "sites": [["Rb", "4i", 0.082, 0, 0.3626], ["Rb", "4i", 0.3059, 0, 0.1844], ["Ge", "4i", 0.3804, 0, 0.8144], ["S", "4g", 0, 0.2552, 0], ["S", "4i", 0.2035, 0, 0.7739], ["S", "4i", 0.3873, 0, 0.5949]], "relaxed_in": "r²SCAN+rVV10", "starting_structure": "a measured one from the Crystallography Open Database"}, "ground_state": {"method": "r²SCAN+rVV10", "program": "our DFT code", "energy_above_hull_meV_per_atom": 0, "magnetic_order": "none"}, "notes_on_the_results": {"notes": ["Aligned by the mean electrostatic potential, HSE06's valence-band top lies 0.43 eV below r²SCAN+rVV10's, and its conduction-band bottom 0.33 eV above r²SCAN+rVV10's, whose gap is 2.64 eV with the supercell's settings. Unless it is said below, a deep level stays put while those edges move, so its depth changes by that edge's shift.", "The level (+1/−1) takes more than one electron at once (negative U), and there the charge 0 lies 0.22 eV higher.", "At a charge of +1, it has 1 Ge at 1.83 Å, where S had 1 Ge at 2.16 Å, and lies 0.6 Å off the site. At a charge of −1, it has 4 Rb at 2.66 to 2.98 Å and 1 Ge at 3.02 Å, where S had 1 Ge at 2.16 Å, and lies 1.1 Å off the site, and one Rb atom has moved 0.8 Å towards the defect's site.", "At a charge of −1 the defect can capture a hole from the valence-band top, which frees 1.99 eV. The atoms then move, by 9.5 amu^½ Å in mass-weighted distance, and give 1.08 eV to phonons, so the emission peaks at 0.90 eV. Of that relaxation, 0.23 eV is the correction for the cell's size, mostly for the ions' polarisation beyond it. The motion and its forces are only those within the cell. By the forces that set off that motion, the phonons' mean energy is 23 meV, and so the Huang–Rhys factor is 47. That makes the band 0.37 eV wide at half its height in the cold, and 0.58 eV at 300 K. The two states' parabolas cross 0.19 eV up, which is the classical barrier to capture without light. Any error in HSE06's gap passes into these energies. This capture is at the level (0/−1), 1.99 eV above the valence-band top and 1.40 eV below the conduction-band bottom. That isn't among the levels above, since the state at a charge of 0 misses being stable by 0.22 eV where it comes nearest. In that state, with one unpaired electron and 75% of the atoms' spin on one Ge and two S, it has 1 Ge at 1.97 Å, where S had 1 Ge at 2.16 Å, and lies 0.7 Å off the site. Stiff modes rule the phonons' mean energy, so the Huang–Rhys factor is a lower bound. The hole is taken from its band's edge, though by this method it first traps itself in this crystal, by 0.33 eV, which would lower the zero-phonon line by as much. In our tests in GaN, this method's emission peaks were 0.15 to 0.9 eV too low.", "F₂ is taken as no richer than at 1000 K and 1 bar, and all else is at 0 K. With the Fermi level less than 0.95 eV above the valence-band top its energy is below zero, so it would form until it had pushed the Fermi level back.", "Only the nearest neighbours are listed, so longer bonds may be left out. HSE06 often makes so wide a gap too narrow, by a few tenths of an eV or, in the widest, by over 2 eV, so levels may lie further from one edge or both than is given, and one just inside the true gap may be missed. The edges' error also passes into the formation energies of charged states, and of those with a shallow or localised carrier.", "The remaining notes are on the crystal's structure and ground state.", "Learned potentials relaxed some other structures of this formula and put them higher, and DFT didn't calculate them, so one may still be lower."], "on_the_method": {"known_error": "Twenty donors' levels were 0.15 eV from measured ones on average, but the seven deeper than 0.1 eV were 0.4 off and the worst 1.4; formation energies were 0.5 eV off for Schottky and Frenkel pairs, nearly all in halides, and a like calculation of neutral oxygen vacancies was 0.8 eV off."}}, "run_times": {"this_property": ["Our DFT code, r²SCAN single point, 2 runs (12 atoms): 7 s (30 k-points) and 13 s (108 k-points) on 4 vCPUs (AMD EPYC).", "Our DFT code, r²SCAN single point with band energies (12 atoms, 30 k-points, bands at 69 k-points): 7 s on 16 vCPUs (AMD EPYC).", "Our DFT code, r²SCAN single point with band energies (12 atoms, 30 k-points, bands at 11 k-points): 9 s on 4 vCPUs (AMD EPYC).", "Our DFT code, HSE06 single point with band energies (12 atoms, 30 k-points, bands at 2 k-points): 1.7 min on 16 vCPUs (Intel Xeon).", "Our DFT code, r²SCAN single point with band energies (12 atoms, 60 k-points, bands at 4 k-points): 12 s on 4 vCPUs (Intel Xeon).", "Our DFT code, r²SCAN DFPT Γ-point phonons, permittivity and Born charges with their ground state (12 atoms, 45 k-points, further k-points of its own for the field's response): 37 s on 16 vCPUs (Intel Xeon).", "pydefect, finite-size charge corrections, 13 runs: 2 to 3 s each on 4 vCPUs, summing to 27 s.", "Its runs, timed or not, include those on the perfect crystal, and any on an element, but not those behind its hull of competing phases."]}}